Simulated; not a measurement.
{"formula": "BaMgCdAs2", "space_group": "P3m1", "property": "relaxed structure and formation energy", "method": {"name": "r²SCAN+rVV10", "program": "dft"}, "notes": ["A learned potential took the relaxation's first steps, and DFT finished it. No distortion of lower symmetry was looked for, except any that an order of spins or orbitals brings, so the crystal may be unstable against one.", "The hull is built from a list of measured and predicted phases of these elements, in the same method. Most of those were relaxed by a learned potential and then loosely by DFT, which in a few left the potential's cell as it was.", "A label such as As1 counts that element's sites, in the structure's order.", "The formation energy is relative to bcc Ba, hcp Mg, hcp Cd and grey As.", "Our list of phases has no other structure of this formula, so none was compared."], "caution": "Some of these results are doubtful; see the notes after them.", "structure": {"cell": {"a": 4.493, "c": 7.704}, "sites": [["Ba", "1a", 0, 0, 0], ["Mg", "1b", "1/3", "2/3", 0.3801], ["Cd", "1c", "2/3", "1/3", 0.6287], ["As", "1b", "1/3", "2/3", 0.7352], ["As", "1c", "2/3", "1/3", 0.2713]], "relaxed_in": "r²SCAN+rVV10", "before_relaxation": {"source": "a calculated one from the Open Quantum Materials Database", "space_group": "P3m1", "cell": {"a": 4.544, "c": 7.772}, "sites": [["Ba", "1a", 0, 0, 0], ["Mg", "1b", "1/3", "2/3", 0.3789], ["Cd", "1c", "2/3", "1/3", 0.6276], ["As", "1b", "1/3", "2/3", 0.7348], ["As", "1c", "2/3", "1/3", 0.2693]]}}, "values": {"formation_energy_eV_per_atom": -0.985, "energy_above_hull_meV_per_atom": 0, "cohesive_energy_eV_per_atom": 3.28, "band_gap_eV": 1.04, "gap_is_direct": true, "least_direct_gap_eV": 1.04, "density_g_per_cm3": 5.23, "volume_Å3_per_atom": 26.93, "magnetic_order": "none", "dimensions_of_bonding": 3, "is_polar": true, "nearest_neighbours_Å": {"Cd–As": 2.72, "Mg–As": 2.73, "Ba–As": 3.3}, "neighbours": {"Ba": "6 As (3 at 3.30 and 3 at 3.33 Å) [BaAs₆ octahedron, angles 85 to 95°]", "Mg": "4 As (3 at 2.73 and 1 at 2.74 Å) and 3 Cd at 3.22 Å [MgAs₄ tetrahedron]", "Cd": "4 As (3 at 2.72 and 1 at 2.75 Å) and 3 Mg at 3.22 Å [CdAs₄ tetrahedron]", "As1": "3 Cd at 2.72 Å, 1 Mg at 2.74 Å and 3 Ba at 3.30 Å", "As2": "3 Mg at 2.73 Å, 1 Cd at 2.75 Å and 3 Ba at 3.33 Å"}, "shortest_distances_of_other_pairs_Å": {"Ba–Cd": 3.86, "Ba–Mg": 3.91}, "lowest_mixture_of_other_formulas": [{"formula": "BaCd2As2", "space_group": "P-3m1", "share_of_atoms": 0.5, "formation_energy_eV_per_atom": -0.803, "structure_is_from": "the Materials Project"}, {"formula": "BaMg2As2", "space_group": "P-3m1", "share_of_atoms": 0.5, "formation_energy_eV_per_atom": -1.154, "structure_is_from": "the Materials Project"}], "energy_above_that_mixture_meV_per_atom": -6}, "notes_on_the_results": {"notes": ["Through its 6 As, Ba shares edges with 6 Ba, 3 Mg and 3 Cd, and corners with 6 Mg and 6 Cd. Through its 4 As, Mg shares edges with 3 Ba and 3 Cd, and corners with 6 Ba and 6 Mg (Mg–As–Mg 111°). Through its 4 As, Cd shares edges with 3 Ba and 3 Mg, and corners with 6 Ba and 6 Cd (Cd–As–Cd 111°).", "The relaxed crystal is itself among the listed phases, one from OQMD.", "No moments survive from a start with parallel spins.", "The band gap is direct, at Γ.", "At its size, the gap in r²SCAN+rVV10 is typically 20 to 40% too narrow, by our tests, and can be under half the real one."], "on_the_method": {"known_error": "On compounds with a large volume per atom in our tests, it missed measured formation enthalpies by 0.06 eV per atom and volumes by 1.7% on average. Its competing phases and elements may have used any of our builds. Put on one zero, their energies agreed within 0.13 meV per atom in nine of ten, but about one magnetic run in fifty ended in another state."}}, "run_times": {"relaxation_and_ground_state": ["The learned potential PET-MAD, first guess at the structure, which DFT may not use (5 atoms): 13 s on 4 vCPUs (Intel Xeon).", "r²SCAN+rVV10 single point, 2 runs (5 atoms): 9 s (75 k-points, spin-polarised) and 16 s (375 k-points) on 4 vCPUs (Intel Xeon).", "r²SCAN+rVV10 relaxation (5 atoms, 196 k-points, 5 steps): 21 s on 4 vCPUs (Intel Xeon).", "r²SCAN+rVV10 single point with band energies, 2 runs (5 atoms, 75 k-points): 6 s (bands at 7 k-points) and 14 s (bands at 68 k-points) on 4 vCPUs.", "Together these used 5.3 vCPU-minutes."]}}